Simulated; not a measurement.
{"formula": "Sr7Hf(BO3)6", "space_group": "R-3", "property": "point defect", "of": {"defect": "N on O's site", "site": ["O", "18f", 0.0399, 0.1561, 0.3844]}, "method": {"name": "DD-RSH-CAM supercell at one k-point, with the atoms held where r²SCAN left them after a search in PBEsol, and corrected for its size", "program": "VASP 6.6.1, with our DFT code for the band gap and the permittivities, and pydefect 0.10.1 for the correction", "known_error": "Four deep acceptors' levels were 0.4 to 1.2 eV deeper than measured."}, "notes": ["VASP then ran DD-RSH-CAM on three of the defect's structures and on the perfect cell, with the atoms held. Those are the states that were stable in r²SCAN or might become so, and the hybrid hasn't tested any other charge. The valence-band top is the perfect cell's highest level, moved by r²SCAN's step from its k-point to the true top, and the gap of 8.3 eV is DD-RSH-CAM's by our DFT code. These values leave out spin–orbit coupling, which hardly changes the ground state's gap. DD-RSH-CAM's share of exact exchange falls from 100% at short range to 34% at long range, which is the inverse of the crystal's electronic permittivity, and is half way between at 0.3 Å. Where a band edge is made of d levels whose shell isn't full, DD-RSH-CAM's gap can be far too wide: by 1 to 3 eV in the monoxides from MnO to NiO (Liu et al., 2020, J. Phys.: Condens. Matter 32, 015502). In our tests it is 0.7 eV too wide in TiO₂, whose shell is empty, and in LiCoO₂, whose cobalt has no moment, it is 6.5 eV where HSE06 gives 4.2.", "Only the nearest neighbours are listed, so longer bonds may be left out.", "The remaining notes are on the crystal's structure and ground state.", "The gap in r²SCAN is typically 20 to 30% too narrow, by our tests."], "caution": "Some of these results are doubtful; see the notes after them.", "structure": {"cell": {"a": 12.497, "c": 9.413}, "sites": [["Sr", "3a", 0, 0, 0], ["Sr", "18f", 0.0406, 0.4628, 0.316], ["Hf", "3b", 0, 0, 0.5], ["B", "18f", 0.0553, 0.1988, 0.2429], ["O", "18f", 0.0067, 0.7428, 0.7992], ["O", "18f", 0.0399, 0.1561, 0.3844], ["O", "18f", 0.0475, 0.8669, 0.1581]], "relaxed_in": "r²SCAN", "starting_structure": "a calculated one from the Materials Cloud three-dimensional crystals database, as copied in the data set Massive Atomic Diversity"}, "values": {"host_band_gap_eV": 8.28, "stable_charges": [1, 0, -1], "transition_levels": [{"charges": "+1/0", "above_valence_band_eV": 2.04, "below_conduction_band_eV": 6.25}, {"charges": "0/-1", "above_valence_band_eV": 3.95, "below_conduction_band_eV": 4.33}]}, "ground_state": {"method": "r²SCAN", "program": "our DFT code", "energy_above_hull_meV_per_atom": 0, "magnetic_order": "none"}, "notes_on_the_results": {"notes": ["Charges from +1 to −1 were calculated, in a supercell of 64 atoms whose images lie 9.6 Å apart. There, at one mean-value k-point, away from Γ, VASP relaxed eleven defect structures with PBEsol, and then, with r²SCAN, the best at each charge that the defect held. A relaxation stops, often at its first step in the second functional, once it is predicted to gain under 4 meV more in the first or 8 meV in the second, and that gain is counted. One that runs out of steps may have up to 50 meV left. The size correction (after Kumagai and Oba) uses a static permittivity of 10.5 to 11.1 by axis. Of three sites it is on the one that is lowest at a charge of −1, by 0.77 and 0.95 eV in PBEsol. Its other charges were started only there, and on another site its levels may differ.", "As the Fermi level rises through the gap, the defect's charge goes from +1 to 0, then −1. (+1/0) lies 2.04 eV above the valence-band top and 6.25 eV below the conduction-band bottom. (0/−1) lies 3.95 eV above the valence-band top and 4.33 eV below the conduction-band bottom.", "Counting from the valence-band top, the study from r²SCAN's energies, in HSE06's gap of 6.1 eV, has (+1/0) at 0.70 eV; (0/−1) at 2.33 eV. That puts (+1/0) 5.43 eV and (0/−1) 3.79 eV below HSE06's conduction-band bottom.", "At a charge of −1, it has 1 B at 1.43 Å and 1 Hf at 1.99 Å, where O had 1 B at 1.41 Å and 1 Hf at 2.07 Å. At a charge of 0, with one unpaired electron and 76% of the atoms' spin on one N, it has 1 B at 1.44 Å and 1 Hf at 2.13 Å, where O had 1 B at 1.41 Å and 1 Hf at 2.07 Å. At a charge of +1, it has 1 B at 1.40 Å, 1 O at 1.70 Å and 1 Hf at 2.22 Å, where O had 1 B at 1.41 Å and 1 Hf at 2.07 Å, and lies 0.4 Å off the site.", "At a charge of +1, DD-RSH-CAM leaves a force of 1.1 eV/Å, net of any in the perfect cell, on an atom, so that state might gain up to some tenths of an eV by relaxing.", "In the study in r²SCAN, the last hole at a charge of +1 is bound hardly more deeply, if at all, than one that traps itself in the perfect crystal, which gains 1.04 eV with its self-interaction avoided. So it may belong or pass to the host, and that charge may not be stable."]}, "run_times": {"this_property": ["Our DFT code, r²SCAN DFPT permittivity and Born charges with their ground state (32 atoms, 3×3×3 k-mesh, further k-points of its own for the field's response): 23 s on 16 vCPUs (AMD EPYC).", "Our DFT code, RPA@r²SCAN dielectric matrix at one q-point with its ground state (32 atoms, 1 k-point, 1,770 empty bands, 150 eV screening cutoff): 39 s on 16 vCPUs (AMD EPYC).", "Our DFT code, DD-RSH-CAM single point (32 atoms, 3×3×3 k-mesh): 99 s on 16 vCPUs (AMD EPYC).", "Our DFT code, DD-RSH-CAM's screened stand-in single point with band energies (32 atoms, 3×3×3 k-mesh, bands at 1 k-point): 2.1 min on 16 vCPUs (AMD EPYC).", "Our DFT code, HSE06 single point with band energies (32 atoms, 3×3×3 k-mesh, bands at 1 k-point): 1.9 min on 16 vCPUs (AMD EPYC).", "Our DFT code, r²SCAN single point with band energies (32 atoms, 54 k-points, bands at 4 k-points): 10 s on 16 vCPUs (AMD EPYC).", "Our DFT code, r²SCAN DFPT Γ-point phonons, permittivity and Born charges with their ground state (32 atoms, 3×3×3 k-mesh, further k-points of its own for the field's response): 76 s on 16 vCPUs (AMD EPYC).", "pydefect, finite-size charge corrections, 12 runs: 2 to 3 s each on 4 vCPUs (AMD EPYC), summing to 28 s.", "Its runs, timed or not, include those on the perfect crystal, and the semilocal search for the defect's structures."]}}